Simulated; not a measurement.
{"formula": "ZnNiPdF6", "space_group": "P-31c", "property": "orbital make-up of the electronic states", "method": {"name": "r²SCAN+U (U = 2.4 eV on Ni), with Löwdin's projections of the states", "program": "our DFT code", "known_error": "In our tests on eleven compounds of Cr to Ni, VASP's U, which acts on other orbitals than our DFT code's, gave the d states 1 to 9 points more of the valence edge, in one made the lowest empty state another band's, and moved the d states' centre up by up to 0.4 eV and the anion's p down by up to 0.6 in the five where those were compared, while another choice of orbitals often changes a share by 10 to 60% of itself."}, "notes": ["Our DFT code projects the states on free atoms' orbitals, made orthogonal by Löwdin's method, and our own script averages over energy, so counts and shares are approximate.", "A shell's centre is the mean energy of the middle 80% of its filled states, over all its element's atoms, and its marks are the means around their 10% and 90% points. Its count includes its share of the bonds, so a formally empty shell has one too.", "What a shell has below the lowest energy that is counted, as in the 2s bands of N, O and F, is left out, so its count can be short.", "In our tests against measurement (in arXiv:1505.05245 and arXiv:2007.11150), r²SCAN put the d states of Zn and Cd 1.6 to 3.2 eV too high.", "Energies are from the valence-band top, and states are counted down to −12 eV, or −17 for Zn 3d. A shell may have gaps between its marks, so its centre is a mean and needn't be a level. Weight in a distant band can pull a mark far out, and the centre too.", "The U lowers the filled states of the shell that it acts on and raises the empty ones, so these figures depend on its size.", "The shares of the highest filled and the lowest empty state are means over any states that are degenerate with them. Those within 0.3 eV can differ, since a flatter band nearby can outweigh that state.", "The rest of the states lies in shells that aren't named, such as most elements' outer s, or in no orbital, as between the atoms. Most metals' empty p shells aren't projected on, so their neighbours' counts and shares take in part of that weight.", "The remaining notes are on the crystal's structure and ground state.", "r²SCAN+U can choose the wrong magnetic order, or give one to a crystal that really has none."], "caution": "The crystal's structure or ground state is in some doubt; see the notes after the results.", "values": {"filled_shells": {"Zn 3d": {"electrons_per_atom": 10.0, "centre_eV": -4.01, "lower_mark_eV": -5.7, "upper_mark_eV": -2.0}, "Ni 3d": {"electrons_per_atom": 8.1, "centre_eV": -2.39, "lower_mark_eV": -5.6, "upper_mark_eV": -1.0}, "Pd 4d": {"electrons_per_atom": 8.3, "centre_eV": -1.48, "lower_mark_eV": -4.9, "upper_mark_eV": -0.4}, "F 2p": {"electrons_per_atom": 5.7, "centre_eV": -3.93, "lower_mark_eV": -5.9, "upper_mark_eV": -1.5}}, "shares_within_0.3_eV_of_the_valence_band_top_percent": {"Pd 4d": 48, "F 2p": 39, "Ni 3d": 6, "Zn 3d": 4, "the rest": 3}, "shares_within_0.3_eV_of_the_conduction_band_bottom_percent": {"Pd 4d": 78, "F 2p": 17, "Ni 3d": 1, "the rest": 5}, "shares_of_the_highest_filled_state_percent": {"Pd 4d": 44, "F 2p": 42, "Ni 3d": 7, "Zn 3d": 5, "the rest": 2}, "shares_of_the_lowest_empty_state_percent": {"Pd 4d": 79, "F 2p": 13, "the rest": 7}}, "structure": {"cell": {"a": 5.217, "c": 9.224}, "sites": [["Zn", "2c", "1/3", "2/3", 0.25], ["Ni", "2d", "2/3", "1/3", 0.25], ["Pd", "2b", 0, 0, 0], ["F", "12i", 0.004, 0.3498, 0.6336]], "relaxed_in": "r²SCAN+U (U = 2.4 eV on Ni)", "starting_structure": "a calculated one from the Alexandria database"}, "ground_state": {"method": "r²SCAN+U", "program": "our DFT code", "energy_above_hull_meV_per_atom": 18, "magnetic_order": "ferrimagnetic"}, "notes_on_the_results": {"notes": ["The remaining notes are on the crystal's structure and ground state.", "The crystal has moments on Pd, which has no U, and in our tests on such compounds the gap in r²SCAN+U was typically a third of HSE06's."]}, "run_times": {"this_property": ["Our DFT code, r²SCAN+U single point with density of states (18 atoms, 108 k-points, 864-point k-mesh for the density of states, spin-polarised): 43 s on 16 vCPUs (AMD EPYC)."]}}